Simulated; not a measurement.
{"formula": "NaMn5Br12", "space_group": "C2/m", "property": "refractive index and optical absorption", "method": {"name": "r²SCAN+U+rVV10 by independent particles, moved to HSE06's gap, without excitons, local fields, phonons or spin–orbit coupling", "program": "dft", "known_error": "We have no test on magnets, and in our tests on 54 other crystals with direct gaps over 1.2 eV, it missed the refractive index measured below the gap by 3% on average."}, "notes": ["HSE06 can hold up moments and open a false gap in a compound that is really a metal, as many with one d electron or a mixed valence are.", "The onsets share the error of HSE06's gap. We have no test on such magnets, and in our tests on 44 magnetic insulators of 3d metals HSE06 missed the measured gap by 0.7 eV on average.", "The remaining notes are on the crystal's structure and ground state.", "In our tests on five chlorides and bromides, the gap in r²SCAN with a U was up to 1.5 eV too narrow.", "r²SCAN+U+rVV10 can choose the wrong magnetic order, or give one to a crystal that really has none."], "caution": "Some of these results are doubtful; see the notes after them.", "values": {"refractive_index_at_long_wavelengths": 2.56, "electronic_permittivity": 6.55, "refractive_index_at_589_nm": 1.86, "refractive_index_at_589_nm_by_polarisation": {"at 25° from a": 1.72, "at 38° from c": 1.93, "at 45° from b": 1.96}, "birefringence_at_long_wavelengths": 1.078, "birefringence_at_589_nm": 0.237, "abbe_number": null, "onset_of_direct_absorption_at_1_per_μm_eV": 0.57, "onset_above_band_gap_eV": 0.04, "onset_of_direct_absorption_at_10_per_μm_eV": 0.59, "direct_absorption_at_589_nm_per_μm": 5.3, "efficiency_of_an_ideal_solar_cell_0.5_μm_thick_by_direct_absorption_percent": 15.3}, "structure": {"cell": {"a": 6.677, "b": 11.695, "c": 12.656, "beta": 80.54}, "sites": [["Na", "2a", 0, 0, 0], ["Mn", "2d", 0, 0.5, 0.5], ["Mn", "4g", 0, 0.3353, 0], ["Mn", "4h", 0, 0.1662, 0.5], ["Br", "4i", 0.1283, 0, 0.6221], ["Br", "4i", 0.3196, 0, 0.1243], ["Br", "8j", 0.1292, 0.3334, 0.6204], ["Br", "8j", 0.2262, 0.18, 0.8781]], "relaxed_in": "r²SCAN+U+rVV10 (U = 1.7 eV on Mn)", "starting_structure": "a calculated one from the Alexandria database"}, "ground_state": {"method": "r²SCAN+U+rVV10", "program": "dft", "energy_above_hull_meV_per_atom": 23, "magnetic_order": "antiferromagnetic", "kind_of_order_is_decided_in_this_method": false}, "notes_on_the_results": {"notes": ["Every transition is moved up by 0.36 eV, which makes the least direct gap 0.57 eV, as in HSE06. The band gap in HSE06 is 0.53 eV, and without phonons nothing is absorbed between the two. The calculated cell, of 36 atoms, is nearly 6 copies of a smaller one, whose bands it folds together, so the least direct gap here may be an indirect gap of that smaller cell.", "The transition across r²SCAN+U+rVV10's least direct gap is weak: its Kane energy 2|p|²/m is 0.02 eV, as a mean over polarisations. No transition at that point up to 3.0 eV higher has a mean Kane energy of 1 eV. But absorption is strong just above that gap, so the transition across the least direct gap doesn't describe the edge.", "Some polarisation reaches 1 per μm at 0.57 eV, and at 0.71 eV all of them do, a spread of 0.14 eV. The first polarisation lies at 27° from a and the last at 36° from c, 79° apart.", "Up to 8 eV, the mean ε₂, smoothed by 0.1 eV, has peaks of 1.9 at 1.5 eV, 1.6 at 2.0 eV and 1.6 at 2.3 eV.", "Light of 589 nm lies above the direct gap, so the index there is the real part of a complex one, which we haven't tested and which can change fast with the wavelength. The mean index doesn't rise from 656 nm to 486, where it is 2.03 and 1.68, so it has no Abbe number.", "Sunlight (AM1.5G) offers 65.7 mA/cm² above the band gap of 0.53 eV, of which a film 500 nm thick on a mirror, with no reflection at its front, absorbs 61.5. With only the radiative loss of a perfect absorber with that gap, a film's efficiency would be 15.3%. That is as uncertain as the absorption near the edge.", "The shift exceeds the gap that it corrects, so the strength of the absorption near the edge is uncertain. Where that absorption is strong, the index is uncertain too, even at long wavelengths. In a magnet one shift for all transitions is crude, and those within an ion's own shell, which colour many such crystals, are missing. Its magnetic order, with its orbitals, has less symmetry than the given structure, and so adds to any difference between polarisations. Domains, or warmth, would average that part out. Local fields would lower the index and the absorption most for light polarised perpendicular to its layers. In our tests on four layered semiconductors, that index less the one within the layers was 0.2 to 0.6 too high, so a large birefringence may be half the real one, and a small one many times too small or of the wrong sign.", "The remaining notes are on the crystal's structure and ground state.", "The magnetic order is undecided, since the lowest states are too close to rank with confidence.", "The gap depends on the order: in r²SCAN+U+rVV10 and on the same k-points, another state, with a net moment of 24.0 μB per formula unit, has no gap.", "In its magnetic order, a distortion strains the crystal by up to 1.2% and shifts atoms by up to 0.06 Å, which is averaged out in the structure that is given."]}, "run_times": {"this_property": ["HSE06 single point with band energies, 3 runs (36 atoms, 6 k-points, spin-polarised): from 2.2 min (bands at 9 k-points) to 3.0 min (bands at 7 k-points) on 32 vCPUs (Intel Xeon), summing to 8.1 min.", "PBEsol+U single point, 2 runs (36 atoms, 4 k-points, spin-polarised): 15 to 16 s each on 4 vCPUs (AMD EPYC).", "PBEsol+U search for the lowest filling of the orbitals (36 atoms, 4 k-points, spin-polarised, light settings): 2.0 min on 4 vCPUs (AMD EPYC).", "r²SCAN+U+rVV10 single point with independent-particle optics (36 atoms, 128 k-points, 392 bands, k·p interpolation between the k-points, spin-polarised): 11 min on 16 vCPUs (AMD EPYC).", "r²SCAN+U+rVV10 single point with independent-particle optics (36 atoms, 128 k-points, 1 k-point for the optics, 96 empty bands, spin-polarised): 9.6 min on 32 vCPUs (Intel Xeon).", "Together these used 13 vCPU-hours."]}}